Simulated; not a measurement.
{"formula": "La4NiZn3", "space_group": "P4/mmm", "property": "orbital make-up of the electronic states", "method": {"name": "r²SCAN, with Löwdin's projections of the states", "program": "our DFT code", "known_error": "In our tests on 61 crystals, our DFT code and VASP agreed within 0.05 eV on a centre and 1 point on a share nine times in ten, but another choice of orbitals often changes a share by 10 to 60% of itself, and typically moves a centre by 0.1 eV, or by 0.3 for an early metal's d and 0.7 for a metal's p."}, "notes": ["Our DFT code projects the states on free atoms' orbitals, made orthogonal by Löwdin's method, and our own script averages over energy, so counts and shares are approximate.", "A shell's centre is the mean energy of the middle 80% of its filled states, over all its element's atoms, and its marks are the means around their 10% and 90% points. Its count includes its share of the bonds, so a formally empty shell has one too.", "In our tests against measurement (in arXiv:1505.05245 and arXiv:2007.11150), r²SCAN put the d states of Zn and Cd 1.6 to 3.2 eV too high.", "Energies are from the Fermi level, and states are counted down to −12 eV, or −17 for La 5d and Zn 3d. A shell may have gaps between its marks, so its centre is a mean and needn't be a level. Weight in a distant band can pull a mark far out, and the centre too.", "Densities of states are of both spins, and are converged to about 5%, except beside narrow peaks and in dips. Those at the Fermi level are averaged over about 0.1 eV, so beside a steep edge they take in its tail.", "The rest of the states lies in shells that aren't named, such as most elements' outer s, or in no orbital, as between the atoms. Most metals' empty p shells aren't projected on, so their neighbours' counts and shares take in part of that weight.", "The d shell of La is wide enough to take in part of the neighbours' states, so its weight in the filled states and at the Fermi level can be too high.", "The f shell of La is empty in the free atom, so its count is mixed in from other states, and its weight in the filled states and at the Fermi level depends much on the projection."], "structure": {"cell": {"a": 3.694, "c": 14.849}, "sites": [["La", "2g", 0, 0, 0.1121], ["La", "2g", 0, 0, 0.3722], ["Ni", "1c", 0.5, 0.5, 0], ["Zn", "1d", 0.5, 0.5, 0.5], ["Zn", "2h", 0.5, 0.5, 0.245]], "relaxed_in": "r²SCAN", "starting_structure": "a calculated one from the Alexandria database"}, "values": {"filled_shells": {"La 5d": {"electrons_per_atom": 2.6, "centre_eV": -1.68, "lower_mark_eV": -4.2, "upper_mark_eV": -0.2}, "La 4f": {"electrons_per_atom": 0.2, "centre_eV": -1.04, "lower_mark_eV": -3.3, "upper_mark_eV": -0.2}, "Ni 3d": {"electrons_per_atom": 8.9, "centre_eV": -1.62, "lower_mark_eV": -2.0, "upper_mark_eV": -0.9}, "Zn 3d": {"electrons_per_atom": 9.9, "centre_eV": -7.18, "lower_mark_eV": -7.3, "upper_mark_eV": -7.1}}, "states_at_the_fermi_level_per_eV_per_atom": 0.86, "mean_states_per_eV_per_atom_in_ranges_from_the_fermi_level": {"−1.5 to 0 eV": 0.87, "−0.3 to 0 eV": 0.94, "0 to 0.3 eV": 0.84, "0 to 1.5 eV": 0.98}, "shares_at_the_fermi_level_percent": {"La 5d": 69, "La 4f": 6, "Ni 3d": 6, "Zn 3d": 1, "the rest": 18}, "states_at_the_fermi_level_per_eV_per_atom_of_its_element": {"La 5d": 1.19, "La 4f": 0.11, "Ni 3d": 0.42, "Zn 3d": 0.02}}, "ground_state": {"method": "r²SCAN", "program": "our DFT code", "energy_above_hull_meV_per_atom": 31, "magnetic_order": "none"}, "notes_on_the_results": {"notes": ["Within 1.5 eV of the Fermi level the density of states, per eV and atom and averaged over about 0.1 eV, is highest (1.63) at +1.35 eV. Within 1.5 eV of the Fermi level it is lowest (0.62) at −1.25 eV."]}, "run_times": {"this_property": ["Our DFT code, r²SCAN single point with density of states (8 atoms, 300 k-points, 1,620-point k-mesh for the density of states): 19 s on 16 vCPUs (AMD EPYC)."]}}